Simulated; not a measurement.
{"formula": "BaPt4Si4", "space_group": "I4/m", "property": "surface energy and work function", "of": {"face": "(3 1 0)", "termination": "Si, with Pt at 0.30 Å beneath it as cut"}, "method": {"name": "r²SCAN on a slab", "program": "dft", "known_error": "In our r²SCAN tests, work functions were 0.2 eV too low on average and up to 0.7 (37 faces of 16 crystals), and five elements' mean surface energies within 21% of measurement; compounds' are untested."}, "notes": ["The surface stress is rough: in our test on one face of a metal, it went from 0.8 to 1.9 N/m with the mesh and the thickness.", "The cut breaks 12.9 Ba–Pt (3.28 to 3.78 Å), 9.7 Pt–Si (2.40 to 2.65 Å), 3.2 Ba–Si (3.46 Å) and 3.2 Pt–Pt (2.94 Å) bonds per nm², for the two new faces together.", "The slab is bare and stoichiometric. A learned potential (PET-OMat) chose its cut and starting positions, from which r²SCAN relaxed it, with its middle held. A reconstruction may have been missed, and no other thickness was tried.", "The values leave out spin–orbit coupling."], "structure": {"cell": {"a": 8.508, "c": 4.6}, "sites": [["Ba", "2a", 0, 0, 0], ["Pt", "8h", 0.1871, 0.3375, 0], ["Si", "8h", 0.1203, 0.6114, 0]], "relaxed_in": "r²SCAN", "starting_structure": "a calculated one, made by putting other elements into a structure from the Materials Project or the Crystallography Open Database and relaxing it with the learned potential PET-OMat", "slab": {"atoms": 36, "thickness_A": 10.8, "surface_cell": {"a": 4.6, "b": 13.65, "gamma": 80.3}}}, "values": {"surface_energy_J_per_m2": 1.1, "work_function_eV": 3.86, "tensile_surface_stress_averaged_over_directions_N_per_m": 1.5, "outer_atoms_move_out_from_slab_middle_A": {"Si": -0.18}}, "ground_state": {"method": "r²SCAN", "program": "dft", "energy_above_hull_meV_per_atom": 5, "magnetic_order": "none"}, "notes_on_the_results": {"notes": ["The remaining notes are on the crystal's structure and ground state.", "The crystal's relaxation began in space group I4 with 9 atoms in the primitive cell, and ended within 0.03 Å of the higher symmetry of space group I4/m."]}, "run_times": {"this_property": ["The learned potential PET-OMat, first guess at the structure, which DFT may not use (9 atoms): 9 s on 4 vCPUs (AMD EPYC).", "The learned potential PET-OMat, screening and relaxations of candidate slabs, 3 runs (at most 112 atoms): from 91 s (1 face) to 5.4 min (13 faces) on 16 vCPUs (Intel Xeon), summing to 8.8 min.", "r²SCAN relaxation in a fixed cell, 3 runs (cell with vacuum): from 50 s (36 atoms, 24 k-points, 5 steps) to 2.8 min (54 atoms, 20 k-points, 10 steps) on 16 vCPUs, summing to 5.8 min.", "r²SCAN relaxation in a fixed cell (27 atoms, 40 k-points, cell with vacuum, 11 steps): 9.7 min on 4 vCPUs (Intel Xeon Platinum 8375C).", "r²SCAN single point, 3 runs: from 67 s (9 atoms, 1,200 k-points) to 2.8 min (36 atoms, 48 k-points, cell with vacuum) on 4 vCPUs, summing to 5.9 min.", "r²SCAN single point, 4 runs: from 75 s (18 atoms, 672 k-points) to 2.0 min (54 atoms, 42 k-points, cell with vacuum) on 16 vCPUs, summing to 7.0 min.", "r²SCAN single point (27 atoms, 84 k-points, cell with vacuum): 4 s on one H100 GPU.", "r²SCAN relaxation in a fixed cell (27 atoms, 64 k-points, cell with vacuum, 6 steps): 53 s on 16 vCPUs (AMD EPYC).", "r²SCAN single point, 2 runs: 40 s (9 atoms, 1,584 k-points) and 66 s (27 atoms, 144 k-points, cell with vacuum) on 16 vCPUs (AMD EPYC).", "Together these used 7.5 vCPU-hours and 4 s of an H100.", "These runs were for 5 cuts of its faces together."]}}